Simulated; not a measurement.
{"series": "on amorphous SiO₂ with 4.1 OH per nm²: first M(C₅H₅)₃ binds at O–H and loses Cp as CpH; then H₂O replaces the grafted group's Cp with OH, releasing CpH (twice); and in this step the grafted group loses OH as H₂O to another O–H", "what_changes": "the central atom M", "about": "These values are gathered from the members' own records, and the series may have further members that aren't given here. A pair of members is compared in the methods that have both. The methods disagree on it if two put it in opposite orders, each by more than any stated margin, and it's otherwise too close to tell if one is within that margin. Signs are counted likewise. A percentage is null where the mean size is within the margin. Agreement between methods doesn't show that they're right.", "quantities": [{"quantity": "the barrier from the lowest earlier minimum on the surface to the saddle, in eV", "methods_and_checks": [{"for": ["La"], "about": "Plane-wave PAW DFT on slabs in VASP 6.6.1, with no zero-point terms. A learned potential proposed the structures, r²SCAN+rVV10 converged them, and any other method is a single point on those. This sort of step hasn't been checked against measurements. Where 17 of our saddles' energies from the gas were set against experiments, mostly for small molecules on silicon and metals, r²SCAN+rVV10 was off by 0.38 eV on average (70% of their mean size), and too low in 16. On the same structures the error was 0.30 eV (55%) in rev-vdW-DF2, 0.28 eV (51%) in RPBE. These checks, and any counts of repeated searches, are from calculations in our DFT code, another code. On our DFT code's structures for 81 cases, VASP's barriers and energies differed from that code's by a mean 0.016 eV in r²SCAN+rVV10 (1.4% of their mean size), by 0.009 eV or less in HSE06-D3(BJ) and RPBE (under 1%), and by 0.031 eV in rev-vdW-DF2 (3%). In the 38 quickest of 64 cases that were repeated whole, r²SCAN+rVV10's values differed by a median 0.013 eV (1%). But three of those searches ended with another path or site, and had values up to fourfold, or 1.5 eV, apart. RPBE has no dispersion term, so can put a state that dispersion binds, as it does a large adsorbed molecule, far too high. The methods' agreement is therefore also counted without it. A value “on a cluster” is a hybrid's on the slab, corrected to the named method on a cluster that is cut from it, and so isn't independent of that hybrid's."}, {"for": ["Y"], "about": "Plane-wave PAW DFT on slabs in VASP 6.6.1, with no zero-point terms. A learned potential proposed the structures, r²SCAN+rVV10 converged them, and any other method is a single point on those. This sort of step hasn't been checked against measurements. Where 17 of our saddles' energies from the gas were set against experiments, mostly for small molecules on silicon and metals, r²SCAN+rVV10 was off by 0.38 eV on average (70% of their mean size), and too low in 16. On the same structures the error was 0.30 eV (55%) in rev-vdW-DF2, 0.28 eV (51%) in RPBE. These checks, and any counts of repeated searches, are from calculations in our DFT code, another code. On our DFT code's structures for 81 cases, VASP's barriers and energies differed from that code's by a mean 0.016 eV in r²SCAN+rVV10 (1.4% of their mean size), by 0.009 eV or less in HSE06-D3(BJ) and RPBE (under 1%), and by 0.031 eV in rev-vdW-DF2 (3%). In the 38 quickest of 64 cases that were repeated whole, r²SCAN+rVV10's values differed by a median 0.013 eV (1%). But three of those searches ended with another path or site, and had values up to fourfold, or 1.5 eV, apart. RPBE has no dispersion term, so can put a state that dispersion binds, as it does a large adsorbed molecule, far too high. The methods' agreement is therefore also counted without it."}], "agreement": {"margin": 0.03, "all methods but RPBE and ωB97M-V on a cluster": {"on_each_pair's_order": {"agree": 1, "disagree": 0}}, "all methods": {"on_each_pair's_order": {"agree": 1, "disagree": 0}}, "HSE06-D3(BJ) against r²SCAN+rVV10": {"on_each_pair's_order": {"agree": 1, "disagree": 0}, "mean_difference": 0.045, "mean_absolute_difference_as_percent_of_the_mean_size": 60.0}, "rev-vdW-DF2 against r²SCAN+rVV10": {"on_each_pair's_order": {"agree": 1, "disagree": 0}, "mean_difference": 0.025, "mean_absolute_difference_as_percent_of_the_mean_size": 33.3}, "RPBE against r²SCAN+rVV10": {"on_each_pair's_order": {"agree": 1, "disagree": 0}, "mean_difference": 0.115, "mean_absolute_difference_as_percent_of_the_mean_size": 153.3}}}, {"quantity": "the largest rise on the whole way from the reactants to the products, any desorption included, in eV", "methods_and_checks": [{"for": ["La"], "about": "Plane-wave PAW DFT on slabs in VASP 6.6.1, with no zero-point terms. A learned potential proposed the structures, r²SCAN+rVV10 converged them, and any other method is a single point on those. This sort of step hasn't been checked against measurements. Where 17 of our saddles' energies from the gas were set against experiments, mostly for small molecules on silicon and metals, r²SCAN+rVV10 was off by 0.38 eV on average (70% of their mean size), and too low in 16. On the same structures the error was 0.30 eV (55%) in rev-vdW-DF2, 0.28 eV (51%) in RPBE. These checks, and any counts of repeated searches, are from calculations in our DFT code, another code. On our DFT code's structures for 81 cases, VASP's barriers and energies differed from that code's by a mean 0.016 eV in r²SCAN+rVV10 (1.4% of their mean size), by 0.009 eV or less in HSE06-D3(BJ) and RPBE (under 1%), and by 0.031 eV in rev-vdW-DF2 (3%). In the 38 quickest of 64 cases that were repeated whole, r²SCAN+rVV10's values differed by a median 0.013 eV (1%). But three of those searches ended with another path or site, and had values up to fourfold, or 1.5 eV, apart. RPBE has no dispersion term, so can put a state that dispersion binds, as it does a large adsorbed molecule, far too high. The methods' agreement is therefore also counted without it. A value “on a cluster” is a hybrid's on the slab, corrected to the named method on a cluster that is cut from it, and so isn't independent of that hybrid's."}, {"for": ["Y"], "about": "Plane-wave PAW DFT on slabs in VASP 6.6.1, with no zero-point terms. A learned potential proposed the structures, r²SCAN+rVV10 converged them, and any other method is a single point on those. This sort of step hasn't been checked against measurements. Where 17 of our saddles' energies from the gas were set against experiments, mostly for small molecules on silicon and metals, r²SCAN+rVV10 was off by 0.38 eV on average (70% of their mean size), and too low in 16. On the same structures the error was 0.30 eV (55%) in rev-vdW-DF2, 0.28 eV (51%) in RPBE. These checks, and any counts of repeated searches, are from calculations in our DFT code, another code. On our DFT code's structures for 81 cases, VASP's barriers and energies differed from that code's by a mean 0.016 eV in r²SCAN+rVV10 (1.4% of their mean size), by 0.009 eV or less in HSE06-D3(BJ) and RPBE (under 1%), and by 0.031 eV in rev-vdW-DF2 (3%). In the 38 quickest of 64 cases that were repeated whole, r²SCAN+rVV10's values differed by a median 0.013 eV (1%). But three of those searches ended with another path or site, and had values up to fourfold, or 1.5 eV, apart. RPBE has no dispersion term, so can put a state that dispersion binds, as it does a large adsorbed molecule, far too high. The methods' agreement is therefore also counted without it."}], "agreement": {"margin": 0.03, "all methods but RPBE and ωB97M-V on a cluster": {"on_each_pair's_order": {"agree": 0, "disagree": 0, "too_close_to_tell": 1}}, "all methods": {"on_each_pair's_order": {"agree": 0, "disagree": 0, "too_close_to_tell": 1}}, "HSE06-D3(BJ) against r²SCAN+rVV10": {"on_each_pair's_order": {"agree": 0, "disagree": 0, "too_close_to_tell": 1}, "mean_difference": -0.06, "mean_absolute_difference_as_percent_of_the_mean_size": 6.2}, "rev-vdW-DF2 against r²SCAN+rVV10": {"on_each_pair's_order": {"agree": 0, "disagree": 0, "too_close_to_tell": 1}, "mean_difference": -0.08, "mean_absolute_difference_as_percent_of_the_mean_size": 8.3}, "RPBE against r²SCAN+rVV10": {"on_each_pair's_order": {"agree": 1, "disagree": 0}, "mean_difference": -0.325, "mean_absolute_difference_as_percent_of_the_mean_size": 33.9}}}, {"quantity": "the reaction energy, in eV"}]}